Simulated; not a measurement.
{"material": "amorphous SiO₂/largely crystalline HfO₂ with an oxide layer of 75% Mo and 25% Pb", "family": "dipole layers between amorphous silica and largely crystalline hafnia", "design": {"dopant": "Mo", "codopant": "Pb", "share": 25}, "added_cations_1e14_per_cm2": {"Mo": 5.44, "Pb": 1.81}, "method": "Learned potentials made this structure. NEP89 quenched the two films, and PET-MAD relaxed them, and then, with every mass set to 25 u, melted the middle of the stack at 5000 K, held it at 3200 K for 4.5 ps, cooled it to 1400 K in 9 ps and then to 100 K, and relaxed it. r²SCAN at 500 eV (PAW, Γ point, dipole correction) then relaxed it for up to 12 steps, towards 0.12 eV/Å. Atoms tagged 0 stayed where the potentials put them, and those tagged 2 moved as one body. The undoped stacks' and crystalline oxides' values were calculated beforehand in the DFT code, with the same PAW files. A threshold shift is the vacuum step of a blank, which is the same stack with a layer of HfO₂, less this stack's.", "check_against_measurements": "This method missed its check: for six elements, differences between mean shifts were 0.32 V off, where 0.25 was allowed and predicting no change gives 0.44. That supports a large change's direction, and not its size. The other quantities are unchecked. No measured shift was compared for Mo. No measured shift was compared for Pb.", "limits": "There is no silicon channel, gate metal or fixed charge, and the layer was put at the interface by hand. The potentials have no explicit long-range electrostatics. PET-MAD's energies favour large dipoles more than r²SCAN's do, so it probably exaggerates differences between layers. The slab's free faces can set its gap. The melt's height is fixed by an assumed volume for each oxide, which the added thickness mostly repeats.", "note": "This is one small glass. Its step scatters from glass to glass by 0.6 to 1.2 V, depending on the layer, so only the mean of many is a prediction. A state's shares are as the DFT code divides it among the atoms, and another division would give other shares.", "zero_of_the_shifts": "The blank only adds HfO₂ to HfO₂, which should shift nothing, yet its vacuum step lies 0.26 ± 0.05 V from that of the stack with no layer, for an unknown cause. So the zero of these shifts is unsure by about that much, and those from the blank were mostly more negative than the measured ones.", "threshold_shift_of_all_cells_V": {"mean": -0.467, "standard_error": 0.072, "cells": 124, "mean_from_the_stack_with_no_layer": -0.209}, "r2SCAN": {"vacuum_step_hafnia_less_silica_eV": -0.545, "slab_gap_eV": 2.266, "highest_filled_state_shares": {"O": 0.95, "Si": 0.0, "Hf": 0.05, "Mo": 0.0, "Pb": 0.0}, "lowest_empty_state_shares": {"O": 0.38, "Si": 0.0, "Hf": 0.05, "Mo": 0.57, "Pb": 0.0}, "threshold_shift_V": -0.371, "largest_force_left_eV_per_angstrom": 0.041, "dopants": {"Mo": {"effective_coordination_number": 4.37, "oxygen_bond_angstrom": 1.813, "share_of_its_oxygens_on_Si": 0.13, "share_of_its_oxygens_on_Hf": 0.73}, "Pb": {"effective_coordination_number": 3.95, "oxygen_bond_angstrom": 2.406, "share_of_its_oxygens_on_Si": 0.75, "share_of_its_oxygens_on_Hf": 0.0}}, "Si_O_Si_bridges": 44, "oxygens_on_one_Si": 8, "O_O_bonds": 0}, "structure_from_the_learned_potentials": {"cell_angstrom": [10.5, 10.5, 31.0], "elements": "O O O O O O O O O O Si O O Si O Si O Si Si Si O O Si O Si Si O O O O O O O O O Si Si Si Si O O O O Si Si Si Si O O O O O O Si O Si Si Si O Si Si O O O Si O O O O O O O O O Hf O O Hf O O O O Hf Hf O Hf Hf O O O O O O O Hf Hf Hf O O O Hf O O O O Hf O O O O O Hf Hf O O O O Hf O O O Hf Hf O O Hf Hf O O O Hf O Hf O O Hf Hf O Hf O Hf O O O Mo Pb O Mo O O Mo Mo O O O O O O O Mo O Pb O Mo O O O O O O O O", "tags": "1111110101100110011011001100011111101000000011001010110101000101010000002122121222221111211211111221122111122212122222112121221122222111112122111111111111111111111111111111", "positions_angstrom": [[0.925, 8.164, 11.442], [5.126, 6.698, 11.269], [9.426, 9.814, 10.989], [1.262, 0.498, 10.26], [9.84, 4.979, 11.39], [0.898, 3.971, 13.315], [4.453, 9.65, 7.021], [9.002, 3.122, 13.328], [8.537, 1.467, 6.572], [8.847, 7.212, 10.833], [3.789, 5.794, 11.787], [7.376, 3.233, 5.26], [0.946, 4.693, 7.261], [3.463, 2.778, 12.812], [5.61, 10.49, 10.821], [6.876, 3.673, 9.183], [5.668, 2.308, 6.784], [4.644, 10.453, 12.183], [1.307, 2.109, 10.544], [7.638, 4.477, 6.3], [7.534, 4.757, 10.2], [6.962, 2.118, 9.732], [7.037, 1.801, 6.045], [3.736, 7.984, 9.08], [10.162, 3.702, 12.331], [10.394, 10.282, 9.767], [4.227, 7.091, 6.673], [0.634, 2.072, 6.853], [2.06, 8.692, 7.155], [7.291, 8.665, 16.806], [3.963, 4.351, 12.552], [3.367, 5.613, 10.176], [6.445, 7.073, 18.68], [10.388, 2.476, 11.239], [9.491, 8.42, 13.166], [10.15, 5.696, 7.285], [9.791, 8.296, 11.582], [1.544, 3.213, 7.591], [5.978, 0.838, 9.432], [6.539, 0.26, 5.668], [0.088, 8.867, 8.987], [5.784, 6.479, 8.65], [7.687, 3.846, 7.798], [4.573, 2.698, 7.91], [2.196, 8.386, 12.467], [4.55, 6.699, 9.715], [0.469, 8.68, 7.405], [9.09, 5.178, 6.16], [1.49, 8.917, 13.855], [5.279, 3.87, 8.825], [3.28, 9.547, 11.982], [10.352, 9.984, 6.629], [2.452, 2.456, 11.596], [8.463, 9.57, 16.125], [9.738, 0.863, 8.76], [10.438, 9.346, 14.154], [5.798, 6.813, 7.043], [8.911, 5.67, 10.282], [4.536, 1.378, 8.866], [9.944, 0.983, 7.159], [3.575, 8.362, 7.491], [5.294, 9.737, 13.536], [6.461, 5.6, 6.214], [3.085, 2.51, 14.381], [6.073, 9.755, 6.884], [8.612, 0.48, 16.957], [9.519, 5.755, 8.778], [6.605, 8.215, 6.732], [3.15, 3.108, 7.25], [6.627, 10.364, 8.3], [1.504, 2.949, 9.178], [10.481, 7.232, 6.888], [4.694, 1.427, 23.923], [9.339, 4.274, 19.847], [1.191, 8.148, 25.313], [1.189, 9.402, 23.73], [1.233, 0.148, 20.139], [6.44, 5.564, 24.212], [4.68, 5.426, 20.057], [1.194, 6.677, 23.925], [6.44, 4.189, 25.683], [8.187, 9.404, 23.73], [9.941, 5.565, 24.213], [4.693, 2.896, 25.314], [2.369, 4.19, 16.754], [2.92, 6.681, 20.44], [1.261, 9.214, 21.618], [7.261, 9.442, 19.738], [8.19, 6.68, 23.922], [7.05, 4.864, 19.788], [4.507, 10.443, 19.745], [1.194, 4.151, 23.733], [2.807, 1.447, 17.873], [6.396, 5.34, 22.08], [5.808, 9.164, 18.49], [10.147, 6.578, 20.428], [1.305, 3.976, 21.605], [2.943, 1.749, 25.74], [2.94, 4.19, 25.691], [4.579, 2.948, 19.566], [8.061, 4.04, 21.559], [9.936, 1.75, 25.74], [2.943, 7.0, 25.74], [6.536, 2.828, 21.638], [9.904, 2.757, 21.828], [5.694, 4.236, 18.345], [1.337, 5.348, 20.172], [6.44, 9.44, 25.688], [8.191, 1.432, 23.914], [4.691, 6.679, 23.921], [2.997, 8.086, 21.89], [9.938, 0.314, 24.213], [4.797, 3.83, 21.555], [6.44, 6.998, 25.74], [9.941, 7.0, 25.739], [4.697, 9.403, 23.728], [4.688, 4.152, 23.732], [2.94, 0.314, 24.213], [7.571, 9.904, 14.769], [9.997, 5.346, 22.093], [1.19, 1.427, 23.93], [4.655, 9.438, 21.597], [4.692, 8.148, 25.312], [9.947, 0.143, 22.006], [2.941, 9.441, 25.682], [8.191, 2.898, 25.309], [7.938, 9.002, 21.615], [6.436, 10.392, 22.127], [8.191, 4.156, 23.727], [6.446, 1.747, 25.737], [8.19, 8.149, 25.314], [9.939, 4.192, 25.684], [6.443, 0.312, 24.212], [2.985, 5.314, 22.066], [2.992, 0.123, 22.016], [3.386, 2.532, 16.388], [3.119, 1.448, 19.876], [9.532, 6.499, 18.432], [1.191, 2.9, 25.317], [1.238, 7.839, 20.124], [2.942, 5.562, 24.217], [9.936, 9.441, 25.685], [3.052, 2.777, 21.608], [9.879, 4.039, 17.04], [8.84, 4.862, 18.137], [8.174, 1.043, 12.907], [7.331, 5.09, 17.217], [7.136, 1.652, 16.935], [2.665, 6.799, 18.294], [9.904, 8.222, 21.696], [3.054, 5.915, 16.829], [10.325, 1.387, 20.619], [7.407, 2.831, 18.247], [9.91, 8.998, 15.685], [10.15, 0.418, 13.881], [5.901, 0.403, 17.273], [2.892, 6.908, 12.581], [5.237, 2.903, 16.828], [4.671, 7.983, 19.962], [6.259, 6.66, 20.38], [6.143, 7.248, 14.515], [0.18, 2.692, 14.986], [8.077, 6.981, 20.747], [5.944, 8.804, 15.072], [9.051, 1.228, 19.544], [6.177, 7.895, 21.863], [4.787, 5.56, 17.033], [4.795, 8.708, 16.412], [4.55, 1.55, 12.544], [7.288, 2.208, 15.324], [2.714, 6.805, 15.443], [1.166, 2.575, 20.016]]}, "structure_after_r2SCAN": {"cell_angstrom": [10.5, 10.5, 31.0], "elements": "O O O O O O O O O O Si O O Si O Si O Si Si Si O O Si O Si Si O O O O O O O O O Si Si Si Si O O O O Si Si Si Si O O O O O O Si O Si Si Si O Si Si O O O Si O O O O O O O O O Hf O O Hf O O O O Hf Hf O Hf Hf O O O O O O O Hf Hf Hf O O O Hf O O O O Hf O O O O O Hf Hf O O O O Hf O O O Hf Hf O O Hf Hf O O O Hf O Hf O O Hf Hf O Hf O Hf O O O Mo Pb O Mo O O Mo Mo O O O O O O O Mo O Pb O Mo O O O O O O O O", "tags": "1111110101100110011011001100011111101000000011001010110101000101010000002122121222221111211211111221122111122212122222112121221122222111112122111111111111111111111111111111", "positions_angstrom": [[0.922, 8.197, 11.369], [5.12, 6.701, 11.244], [9.388, 9.812, 10.955], [1.232, 0.502, 10.279], [9.924, 5.057, 11.35], [1.071, 4.064, 13.224], [4.453, 9.65, 7.021], [9.156, 3.289, 13.351], [8.537, 1.467, 6.572], [8.822, 7.228, 10.841], [3.776, 5.809, 11.732], [7.376, 3.233, 5.26], [0.946, 4.693, 7.261], [3.507, 2.806, 12.718], [5.664, 10.467, 10.784], [6.876, 3.673, 9.183], [5.668, 2.308, 6.784], [4.665, 10.481, 12.101], [1.298, 2.111, 10.536], [7.638, 4.477, 6.3], [7.56, 4.742, 10.211], [6.963, 2.121, 9.724], [7.037, 1.801, 6.045], [3.736, 7.984, 9.08], [10.287, 3.817, 12.31], [10.381, 10.275, 9.763], [4.227, 7.091, 6.673], [0.634, 2.072, 6.853], [2.06, 8.692, 7.155], [7.482, 9.126, 16.601], [4.005, 4.376, 12.48], [3.37, 5.608, 10.123], [6.637, 7.528, 18.328], [10.404, 2.549, 11.235], [9.577, 8.476, 13.157], [10.15, 5.696, 7.285], [9.79, 8.314, 11.567], [1.544, 3.213, 7.591], [5.978, 0.838, 9.432], [6.539, 0.26, 5.668], [0.088, 8.867, 8.987], [5.784, 6.479, 8.65], [7.687, 3.846, 7.798], [4.573, 2.698, 7.91], [2.22, 8.43, 12.36], [4.55, 6.703, 9.697], [0.469, 8.68, 7.405], [9.09, 5.178, 6.16], [1.569, 9.064, 13.721], [5.279, 3.87, 8.825], [3.331, 9.553, 11.856], [10.352, 9.984, 6.629], [2.479, 2.456, 11.536], [8.611, 10.025, 15.864], [9.738, 0.863, 8.76], [10.535, 9.534, 14.001], [5.798, 6.813, 7.043], [8.918, 5.691, 10.28], [4.536, 1.378, 8.866], [9.944, 0.983, 7.159], [3.575, 8.362, 7.491], [5.33, 9.801, 13.439], [6.461, 5.6, 6.214], [3.142, 2.554, 14.284], [6.073, 9.755, 6.884], [8.678, 1.013, 16.524], [9.519, 5.755, 8.778], [6.605, 8.215, 6.732], [3.15, 3.108, 7.25], [6.627, 10.364, 8.3], [1.504, 2.949, 9.178], [10.481, 7.232, 6.888], [4.929, 1.99, 23.539], [9.583, 4.803, 19.437], [1.427, 8.711, 24.929], [1.424, 9.965, 23.345], [1.437, 0.654, 19.781], [6.675, 6.126, 23.828], [4.92, 5.927, 19.702], [1.429, 7.24, 23.541], [6.675, 4.752, 25.298], [8.423, 9.967, 23.346], [10.176, 6.128, 23.828], [4.928, 3.459, 24.93], [2.544, 4.648, 16.49], [3.152, 7.202, 20.078], [1.466, 9.722, 21.232], [7.491, 9.926, 19.38], [8.426, 7.242, 23.538], [7.282, 5.35, 19.427], [4.748, 10.93, 19.414], [1.43, 4.714, 23.349], [2.958, 1.861, 17.67], [6.634, 5.876, 21.698], [5.99, 9.63, 18.184], [10.382, 7.082, 20.004], [1.533, 4.509, 21.236], [3.178, 2.312, 25.356], [3.176, 4.753, 25.307], [4.808, 3.429, 19.259], [8.314, 4.545, 21.18], [10.172, 2.313, 25.356], [3.178, 7.563, 25.356], [6.782, 3.358, 21.3], [10.114, 3.283, 21.454], [5.929, 4.712, 18.022], [1.579, 5.857, 19.783], [6.676, 10.003, 25.304], [8.427, 1.995, 23.53], [4.926, 7.242, 23.537], [3.208, 8.632, 21.519], [10.174, 0.877, 23.829], [5.045, 4.358, 21.208], [6.675, 7.561, 25.355], [10.176, 7.563, 25.354], [4.932, 9.966, 23.344], [4.924, 4.714, 23.347], [3.176, 0.877, 23.828], [7.722, 10.146, 14.47], [10.233, 5.876, 21.692], [1.425, 1.99, 23.545], [4.906, 9.948, 21.249], [4.928, 8.711, 24.928], [10.128, 0.67, 21.612], [3.177, 10.004, 25.297], [8.426, 3.461, 24.925], [8.18, 9.53, 21.242], [6.676, 10.926, 21.745], [8.426, 4.719, 23.343], [6.681, 2.31, 25.353], [8.426, 8.712, 24.93], [10.175, 4.755, 25.3], [6.679, 0.874, 23.828], [3.205, 5.864, 21.693], [3.243, 0.686, 21.615], [3.5, 2.935, 16.214], [3.346, 1.933, 19.667], [9.778, 6.976, 17.994], [1.426, 3.463, 24.933], [1.467, 8.35, 19.741], [3.177, 6.125, 23.833], [10.171, 10.004, 25.301], [3.289, 3.326, 21.318], [10.066, 4.523, 16.593], [9.055, 5.349, 17.722], [8.268, 1.29, 12.685], [7.541, 5.575, 16.833], [7.12, 2.125, 16.505], [2.926, 7.322, 17.944], [10.139, 8.727, 21.306], [3.266, 6.36, 16.519], [10.548, 1.914, 20.243], [7.584, 3.296, 17.798], [10.059, 9.378, 15.571], [10.255, 0.576, 13.604], [5.98, 0.797, 16.87], [2.86, 6.928, 12.479], [5.375, 3.334, 16.555], [4.921, 8.462, 19.662], [6.511, 7.173, 20.047], [6.452, 7.445, 14.427], [0.32, 2.817, 14.942], [8.325, 7.486, 20.339], [6.156, 9.004, 14.927], [9.33, 1.788, 19.102], [6.439, 8.41, 21.533], [4.984, 5.955, 16.683], [5.009, 8.91, 16.28], [4.587, 1.584, 12.427], [7.158, 2.532, 14.85], [2.954, 7.216, 15.108], [1.428, 3.09, 19.692]]}, "run_times": ["melt and quench of 2 cells with the learned potential PET-MAD, 64 runs (172 atoms): 2,298 to 9,386 s each on 4 vCPUs (AMD EPYC, Intel Xeon).", "r²SCAN relaxation, 128 runs (172 atoms): 112 to 1,208 s each on 16 vCPUs (AMD EPYC, Intel Xeon).", "HSE06 single point, 4 runs (172 atoms): 526 to 946 s each on 16 vCPUs (AMD EPYC, Intel Xeon)."]}